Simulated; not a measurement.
{"step": "NHNH* → NHN* + H*", "face": "HfN(100)", "about": "Part of a network of reactions for the thermal atomic layer deposition of HfN on itself. The slab was cut from the crystal at rev-vdW-DF2's lattice (a = 4.529 Å), and is 6.9 Å thick, with its lowest 50% of atoms held and Hf and N outermost. In rev-vdW-DF2 it had the lowest surface energy of 6 endings with the film's own formula, of 6 low-index faces that aren't polar, each in its smallest cell. In rev-vdW-DF2's tests of this slab with Cl, CO and an adatom, a finer k-mesh than the energies' moved an energy of adsorption by up to 0.02 eV (1.1%), a wider cell (where the site was the same) by 0.01 eV (0.6%), and more held layers by 0.07 eV (3.0%), where the percentages are of those energies' mean size. Its low work function can bring the program's warning of density in the vacuum, but 7.5 Å more vacuum moved the energies of NH₃, NH₂ and Br by at most 0.001 eV (0.1% of their binding). Vibrations are taken on a rigid slab, so by the reduced mass the stretch of a bond to one of its N, other than H's, can be a quarter or more too low.", "method": "Plane-wave PAW DFT in our DFT code. rev-vdW-DF2 made the structures and vibrations, from starts that learned potentials proposed, and r²SCAN+rVV10, optB88-vdW and RPBE are single points on those structures. optB88-vdW is close kin to rev-vdW-DF2, so their agreement shows little, and RPBE has no dispersion, so it binds large fragments too weakly. A star marks what is adsorbed. Each fragment is alone in its cell on a clean face, where a film that grows is crowded and rough. Energies are electronic, with no zero-point energy unless they say so. The slab is Hf40N40, with its lowest 40 atoms held, in a cell of 1.03 nm² by 22.5 Å, with a dipole correction. Its k-mesh is 2×2 shifted for structures and 3×3 for energies, which are extrapolated from a Gaussian smearing of 0.2 eV. Each energy had a search for lower electronic states. rev-vdW-DF2's also tested for a magnet, and the other methods have spin only where it found one. Wavenumbers are with the slab held still, so by the reduced mass the stretch of a bond to one of its atoms is too low, by up to about half where that atom is much the lighter. Reactants and products are each at their lowest found, and apart, from runs that aren't among those timed here. Free molecules and solids were relaxed in rev-vdW-DF2 too, in cells and meshes of their own, and each method has one cutoff for them and the slab. Atoms count as bonded within 1.22 times the sum of their covalent radii plus 0.1 Å, and hollows of different stacking aren't told apart.", "search": "The learned potential PET-MAD began 18 scans and 40 guesses with the bonds half made, and refined the lowest, which it also tried at 24 other places. Another learned potential climbed from 32 copies of the lowest tops. DFT tried 3 of the lowest paths, and a lower one may exist. Moves between sites and conformers are taken to be faster than the step. One calculator jumped between all these structures, which is the likely cause of any warning on its trajectory's energy.", "known_errors": ["Against 15 barriers of small molecules on Ru, Rh, Ir and NiAl, derived from measurements (three are those of functionals that match molecular beams, one of them RPBE), the mean absolute error was 0.41 eV (46% of the mean size) in rev-vdW-DF2, 0.50 (55%) in r²SCAN+rVV10, 0.35 (39%) in optB88-vdW and 0.16 (18%) in RPBE. On average rev-vdW-DF2 put the 7 from the gas 0.56 eV (77%) too low, the 5 splittings on the surface 0.29 eV (31%) too low and the 3 recombinations 0.28 eV (22%) too high. In rev-vdW-DF2, 29 differences between them of over 0.2 eV (0.87 on average) were 58% off, and 86% had the right sign. So rev-vdW-DF2 missed our pass mark (0.2 eV and 25%, with differences under 50% off and 85% right in sign). RPBE met it. Trends between faces are barely tested. No measured case had a halogen, a precursor or a large ligand, or was on Mo or a silicide.", "A random 162 steps were searched again on PET-MAD alone, about three times as hard and from another seed. In rev-vdW-DF2 its top was over 0.1 eV lower (about 14% of a typical barrier) in 24, and that much higher in 11. Only 10 of the lower ones were converged saddles that lead to the products, and those were at most 0.5 eV lower.", "As a test of the program alone, VASP made r²SCAN+rVV10 single points on the same structures for 1099 steps of smaller fragments without spin. Its barriers differed from our DFT code's by a mean 0.004 eV (0.6% of their mean size), and by at most 0.03."], "outcome": "The top is a saddle that was converged on DFT's forces, with a negative curvature along its mode. DFT relaxations from its two sides gave the structures before and after it. Those could stop at 0.05 eV/Å, so either may be a shelf and no true minimum.", "top_above_the_reactants_eV": {"rev-vdW-DF2": 1.3, "r²SCAN+rVV10": 1.33, "optB88-vdW": 1.3, "RPBE": 1.33, "range": "0.03 eV, 2% of their mean size (0.03 eV without RPBE)"}, "top_above_the_free_molecule_eV": {"rev-vdW-DF2": -1.77, "r²SCAN+rVV10": -2.16, "optB88-vdW": -1.92, "RPBE": -1.09, "range": "1.07 eV, 62% of their mean size (0.39 eV without RPBE)", "signs": "agree"}, "reaction_energy_eV": {"rev-vdW-DF2": 0.34, "r²SCAN+rVV10": 0.17, "optB88-vdW": 0.23, "RPBE": 0.28, "range": "0.17 eV, 67% of their mean size (0.17 eV without RPBE)", "signs": "agree"}, "rates": {"about": "By transition-state theory, at kT/h over the highest in free energy of the top and the two sides, with no tunnelling, diffusion or count of equivalent paths. Where two fragments meet, a constant is per site, and is to be multiplied by both coverages. The adsorbate's atoms vibrate harmonically on a rigid slab, with imaginary modes and those under 50 cm⁻¹ raised to that, which understates the entropy of what is loosely bound.", "°C": [200, 300, 400], "forward": {"rev-vdW-DF2_zero_point_change_to_the_top_eV": -0.17, "rev-vdW-DF2_prefactor_over_the_top_at_300_°C_per_s": "6.0e+12", "log10_rate_constant_per_s": {"rev-vdW-DF2": [0.6, 2.8, 4.3], "r²SCAN+rVV10": [0.3, 2.5, 4.1], "optB88-vdW": [0.7, 2.8, 4.4], "RPBE": [0.4, 2.6, 4.1], "range": [0.4, 0.3, 0.3], "range_without_RPBE": [0.4, 0.3, 0.3]}}, "backward": {"rev-vdW-DF2_zero_point_change_to_the_top_eV": -0.02, "rev-vdW-DF2_prefactor_over_the_top_at_300_°C_per_s": "6.5e+12", "log10_rate_constant_per_s": {"rev-vdW-DF2": [2.8, 4.5, 5.8], "r²SCAN+rVV10": [0.6, 2.8, 4.3], "optB88-vdW": [1.7, 3.6, 5.0], "RPBE": [1.8, 3.7, 5.1], "range": [2.2, 1.7, 1.5], "range_without_RPBE": [2.2, 1.7, 1.5]}}, "from_the_gas": {"about": "Of an ideal gas that is trapped at every collision, and then either leaves or takes this step, on 15 sites a nm².", "collisions_per_site_and_s_at_10_Pa": [15000.0, 13000.0, 12000.0], "log10_chance_per_collision": {"rev-vdW-DF2": [0.0, 0.0, 0.0], "r²SCAN+rVV10": [0.0, 0.0, 0.0], "optB88-vdW": [0.0, 0.0, 0.0], "RPBE": [0.0, 0.0, 0.0], "range": [0.0, 0.0, 0.0], "range_without_RPBE": [0.0, 0.0, 0.0]}}}, "in_rev-vdW-DF2": {"apart": {"NHNH*": "N to 1 Hf (×2)", "H*": "H to 1 Hf", "NHN*": "N to 2 Hf; N to 1 Hf"}, "along_the_path": {"before": {"eV_against_the_top_on_the_structures_mesh": -1.3, "parting_N1–H2_Å": 1.02, "bonded": "N to 1 Hf (×2)"}, "top": {"eV_against_the_top_on_the_structures_mesh": 0.0, "parting_N1–H2_Å": 1.61, "bonded": "N to 1 Hf (×2); H to 1 Hf"}, "after": {"eV_against_the_top_on_the_structures_mesh": -0.95, "parting_N1–H2_Å": 3.56, "bonded": "N to 2 Hf; H to 1 Hf; N to 1 Hf"}}, "at_the_top": {"bonds_to_the_slab_Å": {"N1–Hf(s)": [2.09], "H2–Hf(s)": [2.05], "N3–Hf(s)": [2.23]}, "own_bonds_Å": {"N1–N3": 1.31, "N3–H4": 1.03}, "bader_charge_e": -1.21, "bader_charges_e": {"N1": -0.58, "H2": -0.25, "N3": -0.7, "H4": 0.32}, "work_function_eV": {"clean": 2.87, "with_it": 3.17}, "d_band_centre_of_the_bonded_atoms_when_clean_eV": 1.44, "largest_move_of_a_slab_atom_Å": 0.32, "wavenumbers_cm-1": "898i 152 212 374 412 414 671 877 1090 1208 1358 3196", "structure_Å": "N1 0.00 0.00 2.02; H2 1.11 -1.11 1.64; N3 -1.22 -0.47 2.11; H4 -1.53 -0.61 3.08; Hf(s) 0.94 0.31 0.17; Hf(s) -2.07 -0.65 0.06"}}, "notes": ["No barrier was sought between the gas and its adsorbed state."], "run_times": ["a search for a fragment's poses with the learned potential PET-MAD (84 atoms): 233 s on 16 vCPUs (Intel Xeon).", "a search for a step's saddles with the learned potential PET-MAD (84 atoms): 623 s on 16 vCPUs (Intel Xeon).", "rev-vdW-DF2 search for a saddle and its ends in our DFT code, with the learned potential PET-MAD choosing the steps, 2 runs (84 atoms): 772 to 810 s each on 16 vCPUs (AMD EPYC).", "rev-vdW-DF2 relaxation of a slab in our DFT code (80 atoms): 41 s on 16 vCPUs (AMD EPYC).", "rev-vdW-DF2 single point on a slab in our DFT code, with a search for lower electronic states, 3 runs (80 to 84 atoms): 29 to 3,604 s each on 16 vCPUs (AMD EPYC, Intel Xeon).", "r²SCAN+rVV10 single point on a slab in our DFT code, with a search for lower electronic states, 2 runs (80 to 84 atoms): 278 to 399 s each on 16 vCPUs (AMD EPYC, Intel Xeon).", "optB88-vdW single point on a slab in our DFT code, with a search for lower electronic states, 2 runs (80 to 84 atoms): 76 to 164 s each on 16 vCPUs (AMD EPYC, Intel Xeon).", "RPBE single point on a slab in our DFT code, with a search for lower electronic states, 2 runs (80 to 84 atoms): 51 to 57 s each on 16 vCPUs (AMD EPYC).", "searches for saddles and their ends with a learned potential, and not DFT (84 atoms): 29 s on one shared H100.", "rev-vdW-DF2 force constants of an adsorbate by finite differences in our DFT code (84 atoms): 693 s on 16 vCPUs (Intel Xeon)."]}